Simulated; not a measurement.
{"material": "amorphous Ga₁O₀.₉₁N₀.₃₉ on 4H-SiC", "family": "amorphous insulators on GaN and silicon carbide", "design": {"channel": "4H-SiC", "host": "Ga", "guest": null, "share": 0.4, "nitrogen": 0.3}, "what": "one periodic stack of amorphous Ga₁O₀.₉₁N₀.₃₉ and 4H-SiC(0001), with two interfaces", "formula": "Ga54C120H24N24O57Si120", "method": "Quenched from the melt with the learned potential PET-MAD, and partly relaxed in r²SCAN with the channel's inner planes held. The barriers use this stack's line-up, HSE06 edges for the channel, and dielectric-dependent PBE0 edges for the vibrating glass. The channel is two mirrored halves, whose backs are capped with hydrogen and face each other across a gap.", "check_against_measurements": {"summary": "Barriers for holes were compared with 18 photoemission values from three groups, mostly of simple oxides on GaN. A change of insulator within one group's values was 0.63 eV off, against 1.03 eV for predicting no change, but among the metal oxides alone it was hardly better than predicting no change. Barriers for electrons failed the same check (1.6 eV off, no better than no change), and oxynitrides, the interface's own dipole and the other properties are unchecked.", "properties": {"barrier for holes": {"bar": "missed, with an error in a change of 0.63 eV, where 0.5 was allowed and predicting no change gives 1.03", "least_change_taken_as_resolved": "0.65 eV"}}, "failed": {"barrier for electrons": "an error in a change of 1.63 eV, against a bar of 0.50 and 1.60 for predicting no change"}}, "known_limit": "Against 12 measured cases on GaN and SiC, ten of this method's conduction edges were within about 0.8 eV, as often high as low. MgO's was about 3 eV too low, and that of an oxide of Al and Ti 1.5 eV too high. So a change in the barrier for electrons between insulators was no better than predicting none.", "caveats": ["By our own rule, a cell is partly crystallised if its cations' strongest Bragg peak is over half a perfect crystal's. Glassy ones have 0.15 to 0.4 of it, and some lie between.", "The hybrid's gaps of these glasses can miss those of real films by about 2 eV either way. Silica's is 9.9 eV against a measured 8.9 (Afanas'ev and Stesmans, 2000), and MgO's barriers on GaN are 2.3 eV for holes and 0.1 for electrons, against a measured 1.2 and 2.8 (Supardan and colleagues, 2019)."], "quench_ps": 14.1, "partly_crystallised": false, "strongest_bragg_peak_of_the_cations": 0.284, "barriers_ev": {"electrons": -0.92, "holes": 1.113}, "r2scan_gap_at_one_k_point_ev": 1.992, "largest_force_left_ev_angstrom": 0.128, "structure_from_learned_potential": {"lattice_angstrom": [[9.228, 5.328, 0.0], [-9.228, 5.328, 0.0], [0.0, 0.0, 46.636]], "sites_fractional": [["Si", 0.9992, 0.5016, 0.5873], ["Si", 0.167, 0.83, 0.5867], ["Si", 0.9967, 0.9957, 0.5882], ["Si", 0.1588, 0.3273, 0.5892], ["Si", 0.3339, 0.6659, 0.5867], ["Si", 0.3318, 0.1695, 0.5876], ["Si", 0.4956, 0.4977, 0.5891], ["Si", 0.6654, 0.8343, 0.5884], ["Si", 0.5027, 0.0017, 0.5856], ["Si", 0.6648, 0.3333, 0.5884], ["Si", 0.8288, 0.6659, 0.5894], ["Si", 0.8326, 0.1671, 0.5879], ["C", 0.1673, 0.6655, 0.5734], ["C", 0.3334, 0.0018, 0.5743], ["C", 0.1635, 0.1652, 0.5746], ["C", 0.3289, 0.4955, 0.5752], ["C", 0.4993, 0.8331, 0.5736], ["C", 0.4987, 0.3346, 0.5745], ["C", 0.6618, 0.6653, 0.5754], ["C", 0.8322, 0.9997, 0.5744], ["C", 0.668, 0.1686, 0.5738], ["C", 0.8313, 0.5005, 0.5748], ["C", 0.9985, 0.8302, 0.5748], ["C", 0.9979, 0.3327, 0.5746], ["Si", 0.1667, 0.6664, 0.5333], ["Si", 0.3332, 0.0006, 0.5336], ["Si", 0.166, 0.1667, 0.534], ["Si", 0.3324, 0.4986, 0.5341], ["Si", 0.5001, 0.8332, 0.5334], ["Si", 0.4999, 0.334, 0.5339], ["Si", 0.6655, 0.6661, 0.5344], ["Si", 0.8331, 1.0, 0.534], ["Si", 0.6673, 0.1674, 0.5335], ["Si", 0.8328, 0.5002, 0.5342], ["Si", 0.9994, 0.8325, 0.5341], ["Si", 0.9997, 0.3329, 0.5339], ["C", 0.1667, 0.5, 0.5203], ["C", 0.3333, 0.8333, 0.5203], ["C", 0.1667, 1.0, 0.5203], ["C", 0.3333, 0.3333, 0.5203], ["C", 0.5, 0.6667, 0.5203], ["C", 0.5, 0.1667, 0.5203], ["C", 0.6667, 0.5, 0.5203], ["C", 0.8333, 0.8333, 0.5203], ["C", 0.6667, 1.0, 0.5203], ["C", 0.8333, 0.3333, 0.5203], ["C", 0.0, 0.6667, 0.5203], ["C", 0.0, 0.1667, 0.5203], ["Si", 0.1667, 0.5, 0.4796], ["Si", 0.3333, 0.8333, 0.4796], ["Si", 0.1667, 1.0, 0.4796], ["Si", 0.3333, 0.3333, 0.4796], ["Si", 0.5, 0.6667, 0.4796], ["Si", 0.5, 0.1667, 0.4796], ["Si", 0.6667, 0.5, 0.4796], ["Si", 0.8333, 0.8333, 0.4796], ["Si", 0.6667, 1.0, 0.4796], ["Si", 0.8333, 0.3333, 0.4796], ["Si", 0.0, 0.6667, 0.4796], ["Si", 0.0, 0.1667, 0.4796], ["C", 0.1667, 0.6667, 0.4661], ["C", 0.3333, 0.0, 0.4661], ["C", 0.1667, 0.1667, 0.4661], ["C", 0.3333, 0.5, 0.4661], ["C", 0.5, 0.8333, 0.4661], ["C", 0.5, 0.3333, 0.4661], ["C", 0.6667, 0.6667, 0.4661], ["C", 0.8333, 0.0, 0.4661], ["C", 0.6667, 0.1667, 0.4661], ["C", 0.8333, 0.5, 0.4661], ["C", 0.0, 0.8333, 0.4661], ["C", 0.0, 0.3333, 0.4661], ["Si", 0.1667, 0.6667, 0.4256], ["Si", 0.3333, 0.0, 0.4256], ["Si", 0.1667, 0.1667, 0.4256], ["Si", 0.3333, 0.5, 0.4256], ["Si", 0.5, 0.8333, 0.4256], ["Si", 0.5, 0.3333, 0.4256], ["Si", 0.6667, 0.6667, 0.4256], ["Si", 0.8333, 0.0, 0.4256], ["Si", 0.6667, 0.1667, 0.4256], ["Si", 0.8333, 0.5, 0.4256], ["Si", 0.0, 0.8333, 0.4256], ["Si", 0.0, 0.3333, 0.4256], ["C", 1.0, 0.5, 0.4123], ["C", 0.1667, 0.8333, 0.4123], ["C", 0.0, 0.0, 0.4123], ["C", 0.1667, 0.3333, 0.4123], ["C", 0.3333, 0.6667, 0.4123], ["C", 0.3333, 0.1667, 0.4123], ["C", 0.5, 0.5, 0.4123], ["C", 0.6667, 0.8333, 0.4123], ["C", 0.5, 1.0, 0.4123], ["C", 0.6667, 0.3333, 0.4123], ["C", 0.8333, 0.6667, 0.4123], ["C", 0.8333, 0.1667, 0.4123], ["Si", 1.0, 0.5, 0.3717], ["Si", 0.1667, 0.8333, 0.3717], ["Si", 0.0, 0.0, 0.3717], ["Si", 0.1667, 0.3333, 0.3717], ["Si", 0.3333, 0.6667, 0.3717], ["Si", 0.3333, 0.1667, 0.3717], ["Si", 0.5, 0.5, 0.3717], ["Si", 0.6667, 0.8333, 0.3717], ["Si", 0.5, 1.0, 0.3717], ["Si", 0.6667, 0.3333, 0.3717], ["Si", 0.8333, 0.6667, 0.3717], ["Si", 0.8333, 0.1667, 0.3717], ["C", 0.1667, 0.6667, 0.3581], ["C", 0.3333, 0.0, 0.3581], ["C", 0.1667, 0.1667, 0.3581], ["C", 0.3333, 0.5, 0.3581], ["C", 0.5, 0.8333, 0.3581], ["C", 0.5, 0.3333, 0.3581], ["C", 0.6667, 0.6667, 0.3581], ["C", 0.8333, 0.0, 0.3581], ["C", 0.6667, 0.1667, 0.3581], ["C", 0.8333, 0.5, 0.3581], ["C", 0.0, 0.8333, 0.3581], ["C", 0.0, 0.3333, 0.3581], ["H", 0.1667, 0.6667, 0.3352], ["H", 0.3333, 0.0, 0.3352], ["H", 0.1667, 0.1667, 0.3352], ["H", 0.3333, 0.5, 0.3352], ["H", 0.5, 0.8333, 0.3352], ["H", 0.5, 0.3333, 0.3352], ["H", 0.6667, 0.6667, 0.3352], ["H", 0.8333, 0.0, 0.3352], ["H", 0.6667, 0.1667, 0.3352], ["H", 0.8333, 0.5, 0.3352], ["H", 0.0, 0.8333, 0.3352], ["H", 0.0, 0.3333, 0.3352], ["Si", 0.0024, 0.5099, 0.0007], ["Si", 0.1736, 0.8421, 0.002], ["Si", 0.0029, 0.0049, 0.9989], ["Si", 0.1679, 0.3422, 0.0003], ["Si", 0.3331, 0.6707, 0.9994], ["Si", 0.3378, 0.175, 0.9999], ["Si", 0.5033, 0.5047, 0.9993], ["Si", 0.6687, 0.8381, 0.9992], ["Si", 0.5068, 0.0061, 0.002], ["Si", 0.6706, 0.3384, 0.9991], ["Si", 0.8358, 0.6735, 0.9965], ["Si", 0.8361, 0.1723, 0.9993], ["C", 0.1698, 0.673, 0.0145], ["C", 0.3403, 0.01, 0.0144], ["C", 0.1684, 0.1724, 0.0123], ["C", 0.3367, 0.5044, 0.013], ["C", 0.5013, 0.8362, 0.0136], ["C", 0.5032, 0.3389, 0.013], ["C", 0.6695, 0.6707, 0.0122], ["C", 0.8374, 0.005, 0.0129], ["C", 0.6716, 0.1735, 0.0139], ["C", 0.834, 0.5073, 0.0124], ["C", 0.0009, 0.8376, 0.0124], ["C", 0.0015, 0.3399, 0.0132], ["Si", 0.1674, 0.6676, 0.0543], ["Si", 0.3349, 0.002, 0.0545], ["Si", 0.1666, 0.1674, 0.0537], ["Si", 0.3342, 0.5008, 0.0538], ["Si", 0.5, 0.8334, 0.0539], ["Si", 0.5006, 0.3343, 0.0538], ["Si", 0.6675, 0.6672, 0.0533], ["Si", 0.8341, 0.0007, 0.0535], ["Si", 0.6678, 0.1682, 0.0541], ["Si", 0.8332, 0.5018, 0.0534], ["Si", 0.9989, 0.8334, 0.0535], ["Si", 0.0, 0.3342, 0.0538], ["C", 0.1667, 0.5, 0.0674], ["C", 0.3333, 0.8333, 0.0674], ["C", 0.1667, 1.0, 0.0674], ["C", 0.3333, 0.3333, 0.0674], ["C", 0.5, 0.6667, 0.0674], ["C", 0.5, 0.1667, 0.0674], ["C", 0.6667, 0.5, 0.0674], ["C", 0.8333, 0.8333, 0.0674], ["C", 0.6667, 1.0, 0.0674], ["C", 0.8333, 0.3333, 0.0674], ["C", 0.0, 0.6667, 0.0674], ["C", 0.0, 0.1667, 0.0674], ["Si", 0.1667, 0.5, 0.108], ["Si", 0.3333, 0.8333, 0.108], ["Si", 0.1667, 1.0, 0.108], ["Si", 0.3333, 0.3333, 0.108], ["Si", 0.5, 0.6667, 0.108], ["Si", 0.5, 0.1667, 0.108], ["Si", 0.6667, 0.5, 0.108], ["Si", 0.8333, 0.8333, 0.108], ["Si", 0.6667, 1.0, 0.108], ["Si", 0.8333, 0.3333, 0.108], ["Si", 0.0, 0.6667, 0.108], ["Si", 0.0, 0.1667, 0.108], ["C", 0.1667, 0.6667, 0.1215], ["C", 0.3333, 0.0, 0.1215], ["C", 0.1667, 0.1667, 0.1215], ["C", 0.3333, 0.5, 0.1215], ["C", 0.5, 0.8333, 0.1215], ["C", 0.5, 0.3333, 0.1215], ["C", 0.6667, 0.6667, 0.1215], ["C", 0.8333, 0.0, 0.1215], ["C", 0.6667, 0.1667, 0.1215], ["C", 0.8333, 0.5, 0.1215], ["C", 0.0, 0.8333, 0.1215], ["C", 0.0, 0.3333, 0.1215], ["Si", 0.1667, 0.6667, 0.162], ["Si", 0.3333, 0.0, 0.162], ["Si", 0.1667, 0.1667, 0.162], ["Si", 0.3333, 0.5, 0.162], ["Si", 0.5, 0.8333, 0.162], ["Si", 0.5, 0.3333, 0.162], ["Si", 0.6667, 0.6667, 0.162], ["Si", 0.8333, 0.0, 0.162], ["Si", 0.6667, 0.1667, 0.162], ["Si", 0.8333, 0.5, 0.162], ["Si", 0.0, 0.8333, 0.162], ["Si", 0.0, 0.3333, 0.162], ["C", 1.0, 0.5, 0.1754], ["C", 0.1667, 0.8333, 0.1754], ["C", 0.0, 0.0, 0.1754], ["C", 0.1667, 0.3333, 0.1754], ["C", 0.3333, 0.6667, 0.1754], ["C", 0.3333, 0.1667, 0.1754], ["C", 0.5, 0.5, 0.1754], ["C", 0.6667, 0.8333, 0.1754], ["C", 0.5, 1.0, 0.1754], ["C", 0.6667, 0.3333, 0.1754], ["C", 0.8333, 0.6667, 0.1754], ["C", 0.8333, 0.1667, 0.1754], ["Si", 1.0, 0.5, 0.216], ["Si", 0.1667, 0.8333, 0.216], ["Si", 0.0, 0.0, 0.216], ["Si", 0.1667, 0.3333, 0.216], ["Si", 0.3333, 0.6667, 0.216], ["Si", 0.3333, 0.1667, 0.216], ["Si", 0.5, 0.5, 0.216], ["Si", 0.6667, 0.8333, 0.216], ["Si", 0.5, 1.0, 0.216], ["Si", 0.6667, 0.3333, 0.216], ["Si", 0.8333, 0.6667, 0.216], ["Si", 0.8333, 0.1667, 0.216], ["C", 0.1667, 0.6667, 0.2295], ["C", 0.3333, 0.0, 0.2295], ["C", 0.1667, 0.1667, 0.2295], ["C", 0.3333, 0.5, 0.2295], ["C", 0.5, 0.8333, 0.2295], ["C", 0.5, 0.3333, 0.2295], ["C", 0.6667, 0.6667, 0.2295], ["C", 0.8333, 0.0, 0.2295], ["C", 0.6667, 0.1667, 0.2295], ["C", 0.8333, 0.5, 0.2295], ["C", 0.0, 0.8333, 0.2295], ["C", 0.0, 0.3333, 0.2295], ["H", 0.1667, 0.6667, 0.2524], ["H", 0.3333, 0.0, 0.2524], ["H", 0.1667, 0.1667, 0.2524], ["H", 0.3333, 0.5, 0.2524], ["H", 0.5, 0.8333, 0.2524], ["H", 0.5, 0.3333, 0.2524], ["H", 0.6667, 0.6667, 0.2524], ["H", 0.8333, 0.0, 0.2524], ["H", 0.6667, 0.1667, 0.2524], ["H", 0.8333, 0.5, 0.2524], ["H", 0.0, 0.8333, 0.2524], ["H", 0.0, 0.3333, 0.2524], ["N", 0.3399, 0.1843, 0.7389], ["N", 0.8832, 0.5238, 0.7272], ["O", 0.4579, 0.2777, 0.8268], ["O", 0.4905, 0.7863, 0.8637], ["Ga", 0.6664, 0.8689, 0.886], ["Ga", 0.338, 0.2816, 0.8867], ["Ga", 0.1284, 0.5853, 0.8858], ["O", 0.3105, 0.1045, 0.87], ["Ga", 0.8092, 0.443, 0.7646], ["Ga", 0.757, 0.4166, 0.6961], ["Ga", 0.9973, 0.7165, 0.7412], ["Ga", 0.8051, 0.1772, 0.6994], ["Ga", 0.1438, 0.8689, 0.6843], ["Ga", 0.5071, 0.1617, 0.886], ["Ga", 0.0045, 0.373, 0.6464], ["N", 0.1132, 0.1471, 0.84], ["O", 0.0322, 0.9469, 0.899], ["Ga", 0.5192, 0.3405, 0.9442], ["N", 0.3528, 0.4376, 0.862], ["Ga", 0.9769, 0.4421, 0.8197], ["Ga", 0.4552, 0.924, 0.8432], ["O", 0.6561, 0.2304, 0.715], ["N", 0.6488, 0.006, 0.6809], ["Ga", 0.808, 0.6844, 0.6615], ["Ga", 0.4946, 0.0423, 0.6914], ["Ga", 0.527, 0.3482, 0.6464], ["Ga", 0.1896, 0.8995, 0.8947], ["N", 0.9859, 0.8925, 0.7383], ["O", 0.1645, 0.346, 0.9642], ["O", 0.4048, 0.4862, 0.7398], ["Ga", 0.1233, 0.7846, 0.8385], ["O", 0.6557, 0.7858, 0.7419], ["O", 0.169, 0.8349, 0.7645], ["Ga", 0.9237, 0.5703, 0.9327], ["O", 0.1877, 0.2553, 0.9092], ["O", 0.3425, 0.6606, 0.6222], ["Ga", 0.6529, 0.6837, 0.9436], ["O", 0.2063, 0.1208, 0.7894], ["O", 0.2779, 0.5793, 0.908], ["O", 0.3803, 0.012, 0.9124], ["Ga", 0.3494, 0.0138, 0.6375], ["Ga", 0.1753, 0.0104, 0.7566], ["Ga", 0.7209, 0.8831, 0.8166], ["N", 0.5258, 0.3408, 0.903], ["Ga", 0.4717, 0.4578, 0.8295], ["Ga", 0.0473, 0.5249, 0.7012], ["O", 0.012, 0.5112, 0.6219], ["Ga", 0.8186, 0.8235, 0.7649], ["O", 0.0233, 0.0164, 0.9619], ["O", 0.0099, 0.523, 0.9661], ["N", 0.8925, 0.3562, 0.68], ["O", 0.9136, 0.2373, 0.8202], ["N", 0.1916, 0.5401, 0.6693], ["Ga", 0.2778, 0.1038, 0.8272], ["O", 0.1472, 0.3161, 0.7772], ["N", 0.3115, 0.9365, 0.82], ["O", 0.4308, 0.4725, 0.7923], ["O", 0.3399, 0.3863, 0.6809], ["O", 0.6532, 0.3272, 0.623], ["Ga", 0.0349, 0.1582, 0.8022], ["Ga", 0.8192, 0.637, 0.8198], ["Ga", 0.9552, 0.9762, 0.7041], ["N", 0.1446, 0.3145, 0.6279], ["Ga", 0.9755, 0.9616, 0.8593], ["O", 0.5135, 0.502, 0.9627], ["O", 0.9789, 0.7063, 0.675], ["O", 0.6681, 0.3421, 0.964], ["N", 0.3417, 0.1817, 0.9612], ["O", 0.6678, 0.4908, 0.6731], ["O", 0.829, 0.1698, 0.6238], ["O", 0.8458, 0.6435, 0.7777], ["N", 0.3233, 0.8998, 0.6699], ["O", 0.4483, 0.984, 0.7305], ["Ga", 0.3091, 0.4802, 0.6452], ["O", 0.1209, 0.6403, 0.8153], ["N", 0.9643, 0.8096, 0.8361], ["Ga", 0.6243, 0.2703, 0.818], ["O", 0.8796, 0.9832, 0.7905], ["O", 0.6635, 0.8473, 0.6232], ["N", 0.6018, 0.1417, 0.8535], ["O", 0.51, 0.006, 0.6215], ["N", 0.3293, 0.6831, 0.7678], ["Ga", 0.5219, 0.175, 0.7473], ["Ga", 0.323, 0.3216, 0.7659], ["Ga", 0.7594, 0.1138, 0.8433], ["O", 0.5126, 0.0105, 0.9662], ["Ga", 0.1751, 0.1946, 0.9454], ["O", 0.4347, 0.722, 0.7057], ["O", 0.8145, 0.6676, 0.6234], ["O", 0.6087, 0.9687, 0.8157], ["Ga", 0.3367, 0.7831, 0.7322], ["N", 0.6157, 0.6771, 0.9028], ["O", 0.3179, 0.6556, 0.9651], ["Ga", 0.1468, 0.1382, 0.6425], ["O", 0.1443, 0.4599, 0.725], ["N", 0.1348, 0.0554, 0.6821], ["Ga", 0.4962, 0.6435, 0.7672], ["Ga", 0.3513, 0.0066, 0.9504], ["O", 0.8332, 0.5564, 0.8984], ["N", 0.3316, 0.1715, 0.6255], ["Ga", 0.6806, 0.0064, 0.9464], ["N", 0.8335, 0.6811, 0.9576], ["Ga", 0.3167, 0.2122, 0.6985], ["Ga", 0.2647, 0.7866, 0.792], ["Ga", 0.9818, 0.8525, 0.937], ["O", 0.673, 0.011, 0.9084], ["O", 0.9758, 0.4442, 0.7784], ["O", 0.1901, 0.8679, 0.968], ["Ga", 0.6734, 0.0034, 0.641], ["O", 0.4602, 0.1972, 0.6767], ["O", 0.827, 0.1656, 0.9647], ["O", 0.8837, 0.0865, 0.7182], ["O", 0.0686, 0.4399, 0.8566], ["O", 0.9973, 0.9929, 0.6229], ["Ga", 0.6708, 0.5416, 0.886], ["N", 0.7961, 0.9589, 0.855], ["O", 0.4763, 0.4826, 0.6257], ["Ga", 0.1688, 0.5165, 0.9429], ["O", 0.8051, 0.4489, 0.8252], ["N", 0.2128, 0.7726, 0.8713], ["O", 0.6594, 0.723, 0.7945], ["Ga", 0.3213, 0.5156, 0.7064], ["O", 0.7865, 0.8222, 0.6842], ["O", 0.1927, 0.8296, 0.6218], ["N", 0.6383, 0.2801, 0.7775], ["O", 0.6542, 0.5715, 0.8456], ["O", 0.0178, 0.4757, 0.9164], ["O", 0.0808, 0.7643, 0.9239], ["Ga", 0.2415, 0.7133, 0.649], ["Ga", 0.4248, 0.6115, 0.8848], ["Ga", 0.1519, 0.4828, 0.7642], ["O", 0.1587, 0.7345, 0.7143], ["Ga", 0.1474, 0.3239, 0.8562], ["Ga", 0.6402, 0.8418, 0.704], ["N", 0.6672, 0.8406, 0.963]]}, "structure_after_r2scan": {"lattice_angstrom": [[9.228, 5.328, 0.0], [-9.228, 5.328, 0.0], [0.0, 0.0, 46.636]], "sites_fractional": [["Si", 0.9983, 0.4989, 0.5874], ["Si", 0.1648, 0.8269, 0.5863], ["Si", 0.9956, 0.9931, 0.5882], ["Si", 0.1578, 0.3239, 0.5892], ["Si", 0.3325, 0.6628, 0.5867], ["Si", 0.331, 0.1659, 0.5879], ["Si", 0.4949, 0.4952, 0.5893], ["Si", 0.6644, 0.8313, 0.5882], ["Si", 0.5008, 0.9985, 0.5856], ["Si", 0.6638, 0.3304, 0.5884], ["Si", 0.8278, 0.6628, 0.5892], ["Si", 0.831, 0.1641, 0.5878], ["C", 0.1659, 0.6627, 0.5734], ["C", 0.3319, 0.9988, 0.5743], ["C", 0.1631, 0.1624, 0.5746], ["C", 0.3283, 0.493, 0.5753], ["C", 0.498, 0.8304, 0.5737], ["C", 0.4978, 0.332, 0.5747], ["C", 0.6612, 0.6627, 0.5754], ["C", 0.8315, 0.9974, 0.5744], ["C", 0.6663, 0.1657, 0.5738], ["C", 0.8307, 0.4977, 0.5749], ["C", 0.997, 0.8279, 0.5747], ["C", 0.9969, 0.3303, 0.5747], ["Si", 0.1664, 0.6659, 0.5333], ["Si", 0.3331, 0.0002, 0.5335], ["Si", 0.1661, 0.1662, 0.534], ["Si", 0.3323, 0.4981, 0.5341], ["Si", 0.4998, 0.8327, 0.5334], ["Si", 0.4997, 0.3336, 0.534], ["Si", 0.6653, 0.6656, 0.5343], ["Si", 0.833, 0.9995, 0.5339], ["Si", 0.6671, 0.1669, 0.5335], ["Si", 0.8327, 0.4997, 0.5342], ["Si", 0.999, 0.832, 0.534], ["Si", 0.9995, 0.3325, 0.5339], ["C", 0.1667, 0.5, 0.5203], ["C", 0.3333, 0.8333, 0.5203], ["C", 0.1667, 1.0, 0.5203], ["C", 0.3333, 0.3333, 0.5203], ["C", 0.5, 0.6667, 0.5203], ["C", 0.5, 0.1667, 0.5203], ["C", 0.6667, 0.5, 0.5203], ["C", 0.8333, 0.8333, 0.5203], ["C", 0.6667, 1.0, 0.5203], ["C", 0.8333, 0.3333, 0.5203], ["C", 0.0, 0.6667, 0.5203], ["C", 0.0, 0.1667, 0.5203], ["Si", 0.1667, 0.5, 0.4796], ["Si", 0.3333, 0.8333, 0.4796], ["Si", 0.1667, 1.0, 0.4796], ["Si", 0.3333, 0.3333, 0.4796], ["Si", 0.5, 0.6667, 0.4796], ["Si", 0.5, 0.1667, 0.4796], ["Si", 0.6667, 0.5, 0.4796], ["Si", 0.8333, 0.8333, 0.4796], ["Si", 0.6667, 1.0, 0.4796], ["Si", 0.8333, 0.3333, 0.4796], ["Si", 0.0, 0.6667, 0.4796], ["Si", 0.0, 0.1667, 0.4796], ["C", 0.1667, 0.6667, 0.4661], ["C", 0.3333, 0.0, 0.4661], ["C", 0.1667, 0.1667, 0.4661], ["C", 0.3333, 0.5, 0.4661], ["C", 0.5, 0.8333, 0.4661], ["C", 0.5, 0.3333, 0.4661], ["C", 0.6667, 0.6667, 0.4661], ["C", 0.8333, 0.0, 0.4661], ["C", 0.6667, 0.1667, 0.4661], ["C", 0.8333, 0.5, 0.4661], ["C", 0.0, 0.8333, 0.4661], ["C", 0.0, 0.3333, 0.4661], ["Si", 0.1667, 0.6667, 0.4256], ["Si", 0.3333, 0.0, 0.4256], ["Si", 0.1667, 0.1667, 0.4256], ["Si", 0.3333, 0.5, 0.4256], ["Si", 0.5, 0.8333, 0.4256], ["Si", 0.5, 0.3333, 0.4256], ["Si", 0.6667, 0.6667, 0.4256], ["Si", 0.8333, 0.0, 0.4256], ["Si", 0.6667, 0.1667, 0.4256], ["Si", 0.8333, 0.5, 0.4256], ["Si", 0.0, 0.8333, 0.4256], ["Si", 0.0, 0.3333, 0.4256], ["C", 1.0, 0.5, 0.4123], ["C", 0.1667, 0.8333, 0.4123], ["C", 0.0, 0.0, 0.4123], ["C", 0.1667, 0.3333, 0.4123], ["C", 0.3333, 0.6667, 0.4123], ["C", 0.3333, 0.1667, 0.4123], ["C", 0.5, 0.5, 0.4123], ["C", 0.6667, 0.8333, 0.4123], ["C", 0.5, 1.0, 0.4123], ["C", 0.6667, 0.3333, 0.4123], ["C", 0.8333, 0.6667, 0.4123], ["C", 0.8333, 0.1667, 0.4123], ["Si", 1.0, 0.5, 0.3717], ["Si", 0.1667, 0.8333, 0.3717], ["Si", 0.0, 0.0, 0.3717], ["Si", 0.1667, 0.3333, 0.3717], ["Si", 0.3333, 0.6667, 0.3717], ["Si", 0.3333, 0.1667, 0.3717], ["Si", 0.5, 0.5, 0.3717], ["Si", 0.6667, 0.8333, 0.3717], ["Si", 0.5, 1.0, 0.3717], ["Si", 0.6667, 0.3333, 0.3717], ["Si", 0.8333, 0.6667, 0.3717], ["Si", 0.8333, 0.1667, 0.3717], ["C", 0.1667, 0.6667, 0.3581], ["C", 0.3333, 0.0, 0.3581], ["C", 0.1667, 0.1667, 0.3581], ["C", 0.3333, 0.5, 0.3581], ["C", 0.5, 0.8333, 0.3581], ["C", 0.5, 0.3333, 0.3581], ["C", 0.6667, 0.6667, 0.3581], ["C", 0.8333, 0.0, 0.3581], ["C", 0.6667, 0.1667, 0.3581], ["C", 0.8333, 0.5, 0.3581], ["C", 0.0, 0.8333, 0.3581], ["C", 0.0, 0.3333, 0.3581], ["H", 0.1667, 0.6667, 0.3352], ["H", 0.3333, 0.0, 0.3352], ["H", 0.1667, 0.1667, 0.3352], ["H", 0.3333, 0.5, 0.3352], ["H", 0.5, 0.8333, 0.3352], ["H", 0.5, 0.3333, 0.3352], ["H", 0.6667, 0.6667, 0.3352], ["H", 0.8333, 0.0, 0.3352], ["H", 0.6667, 0.1667, 0.3352], ["H", 0.8333, 0.5, 0.3352], ["H", 0.0, 0.8333, 0.3352], ["H", 0.0, 0.3333, 0.3352], ["Si", 0.0012, 0.5044, 0.0009], ["Si", 0.1703, 0.8398, 0.0019], ["Si", 0.0014, 0.0021, 0.9988], ["Si", 0.1675, 0.3373, 0.0001], ["Si", 0.3321, 0.6675, 0.9992], ["Si", 0.337, 0.172, 0.9998], ["Si", 0.5034, 0.5016, 0.9993], ["Si", 0.6677, 0.8334, 0.9992], ["Si", 0.5065, 0.0022, 0.002], ["Si", 0.6707, 0.335, 0.9995], ["Si", 0.8355, 0.6684, 0.9972], ["Si", 0.8345, 0.1679, 0.9991], ["C", 0.1684, 0.6711, 0.014], ["C", 0.3393, 0.006, 0.0139], ["C", 0.1679, 0.169, 0.0123], ["C", 0.3361, 0.5013, 0.0127], ["C", 0.5007, 0.8329, 0.0135], ["C", 0.5027, 0.3357, 0.013], ["C", 0.6691, 0.6671, 0.0124], ["C", 0.8361, 0.0015, 0.0129], ["C", 0.6707, 0.17, 0.014], ["C", 0.834, 0.5031, 0.0129], ["C", 0.9996, 0.8351, 0.0127], ["C", 0.0014, 0.3357, 0.0131], ["Si", 0.1671, 0.6676, 0.0541], ["Si", 0.3348, 0.0014, 0.0543], ["Si", 0.1666, 0.1669, 0.0537], ["Si", 0.3341, 0.5003, 0.0536], ["Si", 0.4999, 0.8327, 0.0539], ["Si", 0.5004, 0.3336, 0.0538], ["Si", 0.6673, 0.6666, 0.0533], ["Si", 0.834, 0.0001, 0.0535], ["Si", 0.6678, 0.1676, 0.0541], ["Si", 0.8331, 0.5009, 0.0536], ["Si", 0.9986, 0.8329, 0.0536], ["Si", 0.9999, 0.3333, 0.0538], ["C", 0.1667, 0.5, 0.0674], ["C", 0.3333, 0.8333, 0.0674], ["C", 0.1667, 1.0, 0.0674], ["C", 0.3333, 0.3333, 0.0674], ["C", 0.5, 0.6667, 0.0674], ["C", 0.5, 0.1667, 0.0674], ["C", 0.6667, 0.5, 0.0674], ["C", 0.8333, 0.8333, 0.0674], ["C", 0.6667, 1.0, 0.0674], ["C", 0.8333, 0.3333, 0.0674], ["C", 0.0, 0.6667, 0.0674], ["C", 0.0, 0.1667, 0.0674], ["Si", 0.1667, 0.5, 0.108], ["Si", 0.3333, 0.8333, 0.108], ["Si", 0.1667, 1.0, 0.108], ["Si", 0.3333, 0.3333, 0.108], ["Si", 0.5, 0.6667, 0.108], ["Si", 0.5, 0.1667, 0.108], ["Si", 0.6667, 0.5, 0.108], ["Si", 0.8333, 0.8333, 0.108], ["Si", 0.6667, 1.0, 0.108], ["Si", 0.8333, 0.3333, 0.108], ["Si", 0.0, 0.6667, 0.108], ["Si", 0.0, 0.1667, 0.108], ["C", 0.1667, 0.6667, 0.1215], ["C", 0.3333, 0.0, 0.1215], ["C", 0.1667, 0.1667, 0.1215], ["C", 0.3333, 0.5, 0.1215], ["C", 0.5, 0.8333, 0.1215], ["C", 0.5, 0.3333, 0.1215], ["C", 0.6667, 0.6667, 0.1215], ["C", 0.8333, 0.0, 0.1215], ["C", 0.6667, 0.1667, 0.1215], ["C", 0.8333, 0.5, 0.1215], ["C", 0.0, 0.8333, 0.1215], ["C", 0.0, 0.3333, 0.1215], ["Si", 0.1667, 0.6667, 0.162], ["Si", 0.3333, 0.0, 0.162], ["Si", 0.1667, 0.1667, 0.162], ["Si", 0.3333, 0.5, 0.162], ["Si", 0.5, 0.8333, 0.162], ["Si", 0.5, 0.3333, 0.162], ["Si", 0.6667, 0.6667, 0.162], ["Si", 0.8333, 0.0, 0.162], ["Si", 0.6667, 0.1667, 0.162], ["Si", 0.8333, 0.5, 0.162], ["Si", 0.0, 0.8333, 0.162], ["Si", 0.0, 0.3333, 0.162], ["C", 1.0, 0.5, 0.1754], ["C", 0.1667, 0.8333, 0.1754], ["C", 0.0, 0.0, 0.1754], ["C", 0.1667, 0.3333, 0.1754], ["C", 0.3333, 0.6667, 0.1754], ["C", 0.3333, 0.1667, 0.1754], ["C", 0.5, 0.5, 0.1754], ["C", 0.6667, 0.8333, 0.1754], ["C", 0.5, 1.0, 0.1754], ["C", 0.6667, 0.3333, 0.1754], ["C", 0.8333, 0.6667, 0.1754], ["C", 0.8333, 0.1667, 0.1754], ["Si", 1.0, 0.5, 0.216], ["Si", 0.1667, 0.8333, 0.216], ["Si", 0.0, 0.0, 0.216], ["Si", 0.1667, 0.3333, 0.216], ["Si", 0.3333, 0.6667, 0.216], ["Si", 0.3333, 0.1667, 0.216], ["Si", 0.5, 0.5, 0.216], ["Si", 0.6667, 0.8333, 0.216], ["Si", 0.5, 1.0, 0.216], ["Si", 0.6667, 0.3333, 0.216], ["Si", 0.8333, 0.6667, 0.216], ["Si", 0.8333, 0.1667, 0.216], ["C", 0.1667, 0.6667, 0.2295], ["C", 0.3333, 0.0, 0.2295], ["C", 0.1667, 0.1667, 0.2295], ["C", 0.3333, 0.5, 0.2295], ["C", 0.5, 0.8333, 0.2295], ["C", 0.5, 0.3333, 0.2295], ["C", 0.6667, 0.6667, 0.2295], ["C", 0.8333, 0.0, 0.2295], ["C", 0.6667, 0.1667, 0.2295], ["C", 0.8333, 0.5, 0.2295], ["C", 0.0, 0.8333, 0.2295], ["C", 0.0, 0.3333, 0.2295], ["H", 0.1667, 0.6667, 0.2524], ["H", 0.3333, 0.0, 0.2524], ["H", 0.1667, 0.1667, 0.2524], ["H", 0.3333, 0.5, 0.2524], ["H", 0.5, 0.8333, 0.2524], ["H", 0.5, 0.3333, 0.2524], ["H", 0.6667, 0.6667, 0.2524], ["H", 0.8333, 0.0, 0.2524], ["H", 0.6667, 0.1667, 0.2524], ["H", 0.8333, 0.5, 0.2524], ["H", 0.0, 0.8333, 0.2524], ["H", 0.0, 0.3333, 0.2524], ["N", 0.3405, 0.1641, 0.7398], ["N", 0.8861, 0.503, 0.7281], ["O", 0.465, 0.2576, 0.8249], ["O", 0.4944, 0.7657, 0.8647], ["Ga", 0.6696, 0.8494, 0.8869], ["Ga", 0.3491, 0.2606, 0.8868], ["Ga", 0.1289, 0.5563, 0.8866], ["O", 0.3278, 0.09, 0.8696], ["Ga", 0.8156, 0.4093, 0.7654], ["Ga", 0.7579, 0.4009, 0.6968], ["Ga", 0.9794, 0.69, 0.7464], ["Ga", 0.8014, 0.1599, 0.6996], ["Ga", 0.1427, 0.8487, 0.6865], ["Ga", 0.5152, 0.138, 0.8868], ["Ga", 0.0028, 0.3644, 0.6464], ["N", 0.1209, 0.1238, 0.8422], ["O", 0.048, 0.9228, 0.9009], ["Ga", 0.5217, 0.3352, 0.9447], ["N", 0.3607, 0.4164, 0.8628], ["Ga", 0.9838, 0.4157, 0.8209], ["Ga", 0.4653, 0.9029, 0.8428], ["O", 0.655, 0.2125, 0.7153], ["N", 0.6463, 0.9924, 0.6801], ["Ga", 0.8098, 0.6676, 0.6615], ["Ga", 0.4897, 0.0235, 0.6909], ["Ga", 0.5223, 0.3366, 0.6465], ["Ga", 0.1919, 0.8631, 0.8969], ["N", 0.9813, 0.8741, 0.7392], ["O", 0.1657, 0.3368, 0.9638], ["O", 0.419, 0.4722, 0.7404], ["Ga", 0.1306, 0.761, 0.8393], ["O", 0.6494, 0.7862, 0.7406], ["O", 0.1615, 0.8129, 0.7663], ["Ga", 0.9214, 0.5447, 0.9327], ["O", 0.1865, 0.2329, 0.9066], ["O", 0.3364, 0.6536, 0.6222], ["Ga", 0.6634, 0.6783, 0.9441], ["O", 0.2096, 0.0973, 0.7911], ["O", 0.2796, 0.5532, 0.9088], ["O", 0.3815, 0.9909, 0.9132], ["Ga", 0.344, 0.0033, 0.6382], ["Ga", 0.1737, 0.9899, 0.7579], ["Ga", 0.735, 0.8568, 0.8183], ["N", 0.5335, 0.3217, 0.9038], ["Ga", 0.4766, 0.4357, 0.8302], ["Ga", 0.0504, 0.5091, 0.7023], ["O", 0.0137, 0.5078, 0.6223], ["Ga", 0.8177, 0.8501, 0.7617], ["O", 0.0208, 0.0103, 0.9619], ["O", 0.0067, 0.5093, 0.9663], ["N", 0.8918, 0.3396, 0.6806], ["O", 0.9218, 0.2139, 0.8218], ["N", 0.1828, 0.5271, 0.6687], ["Ga", 0.2863, 0.0821, 0.8282], ["O", 0.1595, 0.2973, 0.7779], ["N", 0.3172, 0.9114, 0.8206], ["O", 0.4406, 0.4613, 0.7932], ["O", 0.3372, 0.3679, 0.6813], ["O", 0.6519, 0.3225, 0.623], ["Ga", 0.0497, 0.1439, 0.8047], ["Ga", 0.8296, 0.6085, 0.8206], ["Ga", 0.9551, 0.9577, 0.7038], ["N", 0.1436, 0.308, 0.6279], ["Ga", 0.9854, 0.9367, 0.8612], ["O", 0.5173, 0.4973, 0.9629], ["O", 0.9824, 0.6895, 0.6739], ["O", 0.67, 0.3373, 0.9644], ["N", 0.3415, 0.1783, 0.9607], ["O", 0.6687, 0.4759, 0.6736], ["O", 0.827, 0.1653, 0.6236], ["O", 0.8537, 0.5954, 0.7802], ["N", 0.318, 0.8841, 0.6697], ["O", 0.4459, 0.9621, 0.73], ["Ga", 0.306, 0.4754, 0.645], ["O", 0.1239, 0.6149, 0.8155], ["N", 0.9703, 0.7853, 0.8368], ["Ga", 0.6307, 0.2452, 0.8187], ["O", 0.8875, 0.9786, 0.7918], ["O", 0.661, 0.8414, 0.6229], ["N", 0.6078, 0.1166, 0.8537], ["O", 0.507, 0.0018, 0.6216], ["N", 0.3316, 0.6636, 0.7673], ["Ga", 0.5225, 0.1507, 0.7478], ["Ga", 0.336, 0.3071, 0.7669], ["Ga", 0.7663, 0.088, 0.844], ["O", 0.5113, 0.0043, 0.9662], ["Ga", 0.1706, 0.1838, 0.9443], ["O", 0.4332, 0.7, 0.7039], ["O", 0.8132, 0.6612, 0.6233], ["O", 0.6189, 0.9395, 0.8167], ["Ga", 0.3371, 0.7607, 0.7313], ["N", 0.6202, 0.6592, 0.9035], ["O", 0.3141, 0.6525, 0.9649], ["Ga", 0.1476, 0.1319, 0.6427], ["O", 0.152, 0.4431, 0.7252], ["N", 0.1342, 0.0392, 0.6826], ["Ga", 0.503, 0.6305, 0.7676], ["Ga", 0.3546, 0.0069, 0.9506], ["O", 0.8375, 0.5397, 0.8985], ["N", 0.3314, 0.1646, 0.6261], ["Ga", 0.6801, 0.9968, 0.9464], ["N", 0.8378, 0.6735, 0.9585], ["Ga", 0.3157, 0.1936, 0.6992], ["Ga", 0.2639, 0.7631, 0.7918], ["Ga", 0.0045, 0.8359, 0.9412], ["O", 0.6745, 0.9958, 0.9081], ["O", 0.9808, 0.4096, 0.7793], ["O", 0.1806, 0.8776, 0.9676], ["Ga", 0.6699, 0.9977, 0.64], ["O", 0.4593, 0.1819, 0.677], ["O", 0.8239, 0.158, 0.9646], ["O", 0.8757, 0.0622, 0.7181], ["O", 0.0766, 0.414, 0.8579], ["O", 0.9975, 0.9898, 0.623], ["Ga", 0.6743, 0.5238, 0.8864], ["N", 0.8048, 0.9343, 0.8565], ["O", 0.4733, 0.4759, 0.626], ["Ga", 0.1693, 0.5049, 0.9436], ["O", 0.8111, 0.419, 0.8274], ["N", 0.2144, 0.7428, 0.8721], ["O", 0.6787, 0.7152, 0.7908], ["Ga", 0.3303, 0.4966, 0.7077], ["O", 0.787, 0.8041, 0.6843], ["O", 0.1876, 0.8249, 0.6214], ["N", 0.644, 0.2456, 0.778], ["O", 0.6615, 0.5518, 0.8454], ["O", 0.0158, 0.4471, 0.9169], ["O", 0.0874, 0.7309, 0.926], ["Ga", 0.2205, 0.6956, 0.6475], ["Ga", 0.4283, 0.5904, 0.8857], ["Ga", 0.1583, 0.461, 0.7647], ["O", 0.1583, 0.7175, 0.7154], ["Ga", 0.1511, 0.294, 0.8616], ["Ga", 0.6382, 0.8285, 0.7018], ["N", 0.6647, 0.8311, 0.9629]]}, "definitions": "The barrier for holes is the channel's valence edge less the insulator's, and that for electrons is the insulator's conduction edge less the channel's. By our own rule, the glass's valence edge passes over one filled level for every 20 anions, which in oxides usually puts it 0.2 to 0.7 eV under the highest, and with nitrogen can put it further. Its conduction edge passes over up to as many empty levels that are spread over fewer than ten atoms.", "run_times": ["r²SCAN and HSE06 on the channel's crystal (8 atoms): 8 s on 16 vCPUs (Intel Xeon).", "melt, quench and vibrations of the glass with PET-MAD, 6 runs (129 atoms): 2,944 to 3,300 s each on 4 vCPUs (AMD EPYC).", "r²SCAN relaxation of the glass in the DFT code, 6 runs (129 atoms): 248 to 1,184 s each on 16 vCPUs (Intel Xeon).", "levels of the glass in the DFT code, once with HSE06 and twice with dielectric-dependent PBE0, 6 runs (129 atoms): 490 to 1,210 s each on 16 vCPUs (AMD EPYC, Intel Xeon).", "melt and quench of the insulator on the channel with PET-MAD, 10 runs (303 atoms): 1,044 to 2,147 s each on 16 vCPUs (AMD EPYC).", "r²SCAN relaxation of the stack in the DFT code, 10 runs (399 atoms): 216 to 595 s each on 16 vCPUs (Intel Xeon)."]}